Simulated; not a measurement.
{"formula": "K3PdCl5", "space_group": "P4/mbm", "property": "Bader charges", "method": {"name": "r²SCAN+rVV10, with Bader's analysis of the density", "program": "our DFT code", "known_error": "In our tests on over 100 crystals, our DFT code's and VASP's mean charges of an element differed by 0.01 e in the median, and by about 0.3 e at most, in perchlorates, where our DFT code's match a calculation with all the electrons."}, "notes": ["Sites are numbered by element in the order of the structure's list, and are given only where an element's atoms differ by 0.05 e or more.", "A Bader charge is not an oxidation state: in a salt it's usually smaller, and in an alloy it also counts how the atoms share the space.", "Our own script averages the atoms' charges, and gives any maximum of the density on a bond between two like atoms of a non-metal or metalloid to those atoms.", "The remaining notes are on the crystal's structure and ground state.", "In our tests on compounds of Rh, Ir, Pd, Pt or Au with oxygen or a halogen, the gap in r²SCAN+rVV10 was typically 30 to 50% narrower than HSE06's, which may itself be too wide."], "values": {"mean_charges_e": {"K": 0.87, "Pd": 0.64, "Cl": -0.65}, "charges_of_unlike_sites_e": {"Cl1": -0.84, "Cl2": -0.6}, "mean_basin_volumes_Å3": {"K": 20.8, "Pd": 22.1, "Cl": 31.6}}, "structure": {"cell": {"a": 8.11, "c": 7.376}, "sites": [["K", "2a", 0, 0, 0], ["K", "4h", 0.1597, 0.6597, 0.5], ["Pd", "2d", 0, 0.5, 0], ["Cl", "2b", 0, 0, 0.5], ["Cl", "8k", 0.3561, 0.8561, 0.2171]], "relaxed_in": "r²SCAN+rVV10", "starting_structure": "a calculated one from the Alexandria database"}, "ground_state": {"method": "r²SCAN+rVV10", "program": "our DFT code", "energy_above_hull_meV_per_atom": 33, "magnetic_order": "none"}, "run_times": {"this_property": ["Our DFT code, r²SCAN+rVV10 single point with Bader charges (18 atoms, 5×5×5 k-mesh): 12 s on 16 vCPUs (Intel Xeon)."]}}